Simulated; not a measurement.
{"formula": "Bi2(SO4)3", "space_group": "R-3", "property": "electric field gradients and quadrupole couplings", "method": {"name": "r²SCAN", "program": "dft", "known_error": "In our tests on 74 crystals, 83 quadrupole couplings of various elements lay typically 10% from the measured ones, and within 25% four times in five, though small ones can be far off."}, "notes": ["The gradients are for atoms at rest. Vzz is the tensor's principal value of largest size. A coupling is the size of eQVzz/h, for the isotope's tabulated quadrupole moment Q (Stone, IAEA, INDC(NDS)-0833, 2021, and for Bi arXiv:2503.19488). A site's number counts its element's sites in the structure's order. The gradients are calculated with harder PAW data than usual, which can change the gradients at elements other than Bi by about a tenth.", "Spin–orbit coupling is left out, which can move the gradients at and beside Bi. In our tests it moved some heavy elements' by next to nothing, and Bi's in Bi₂Se₃ by over half.", "The remaining notes are on the crystal's structure and ground state.", "With spin–orbit coupling a gap in r²SCAN is usually too narrow, so it needn't be nearer the real one than the gap without."], "caution": "Some of these results are doubtful; see the notes after them.", "values": {"sites": {"Bi1": {"Vzz_1e21_V_per_m2": -0.63, "asymmetry": 0.0, "Vzz_axis": "along c", "isotope": "209Bi", "quadrupole_coupling_size_MHz": 6.39, "highest_NQR_line_MHz": 1.06}, "Bi2": {"Vzz_1e21_V_per_m2": -13.7, "asymmetry": 0.0, "Vzz_axis": "along c", "isotope": "209Bi", "quadrupole_coupling_size_MHz": 140, "highest_NQR_line_MHz": 23.4}, "S": {"Vzz_1e21_V_per_m2": 0.8, "asymmetry": 0.97, "isotope": "33S", "quadrupole_coupling_size_MHz": 1.35, "highest_NQR_line_MHz": 0.773}, "O1": {"Vzz_1e21_V_per_m2": 14.4, "asymmetry": 0.12, "isotope": "17O", "quadrupole_coupling_size_MHz": 8.93, "highest_NQR_line_MHz": 2.67}, "O2": {"Vzz_1e21_V_per_m2": 14.1, "asymmetry": 0.2, "isotope": "17O", "quadrupole_coupling_size_MHz": 8.73, "highest_NQR_line_MHz": 2.6}, "O3": {"Vzz_1e21_V_per_m2": 14.1, "asymmetry": 0.1, "isotope": "17O", "quadrupole_coupling_size_MHz": 8.74, "highest_NQR_line_MHz": 2.62}, "O4": {"Vzz_1e21_V_per_m2": 14.4, "asymmetry": 0.21, "isotope": "17O", "quadrupole_coupling_size_MHz": 8.91, "highest_NQR_line_MHz": 2.65}}}, "structure": {"cell": {"a": 9.114, "c": 24.011}, "sites": [["Bi", "6c", 0, 0, 0.1417], ["Bi", "6c", 0, 0, 0.3501], ["S", "18f", 0.0068, 0.2849, 0.7489], ["O", "18f", 0.006, 0.787, 0.1949], ["O", "18f", 0.0263, 0.2213, 0.0848], ["O", "18f", 0.0662, 0.4971, 0.0619], ["O", "18f", 0.091, 0.2215, 0.7105]], "relaxed_in": "r²SCAN", "starting_structure": "a calculated one from the Alexandria database"}, "ground_state": {"method": "r²SCAN", "program": "dft", "energy_above_hull_meV_per_atom": 25, "magnetic_order": "none"}, "notes_on_the_results": {"notes": ["By Löwdin's projections, Bi1's p orbital along the axis of Vzz holds 0.43 electrons, and the two across it 0.43 each on average; Bi2's p orbital along the axis of Vzz holds 0.46 electrons, and the two across it 0.42 each on average. These counts move charge from anions to cations, so they compare only between sites with like neighbours, and to about 0.03 electron. In our tests an imbalance of under 0.2 electron followed the gradient poorly.", "Where the asymmetry is near 1, Vzz's sign and axis say little.", "The remaining notes are on the crystal's structure and ground state.", "The crystal lies 25 meV per atom above another structure of this formula, one from the Materials Project in space group C2/c.", "Without spin–orbit coupling, a wide gap in r²SCAN of an oxide of Bi is typically within about 10% of the measured edge of absorption."]}, "run_times": {"this_property": ["r²SCAN single point with electric field gradients (34 atoms, 4×4×4 k-mesh, 800 eV cutoff): 19 s on 16 vCPUs (AMD EPYC).", "r²SCAN single point (34 atoms, 4×4×4 k-mesh): 14 s on 16 vCPUs (AMD EPYC).", "Together these used 8.8 vCPU-minutes."]}}